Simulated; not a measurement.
{"title": "Ta dissolved in OsAl", "series": ["Guests in OsAl, on the Al site", "Guests in OsAl, on the Os site", "Ta in intermetallic compounds, on a host atom's site"], "method": "Plane-wave PAW DFT in our DFT code, in a neutral periodic cell of the ideal crystal, of fixed size, at 0 K, with no zero-point energy or spin–orbit coupling. The learned potential PET-MAD-S 1.6 proposed starting structures, and gives none of the values. r²SCAN relaxed them with quicker settings: a 2×2×2 k-mesh, a smearing of 0.2 eV, coarser grids, larger cores for a host's late metals, and plane waves that fade out around 390 eV. r²SCAN's energies are single points at those structures, on a 5×5×5 mesh (interpolated from a coarser one) with that cutoff at 570 eV and a search for lower electronic and magnetic states, and are extrapolated from a smearing of 0.1 eV to none. PBEsol, RPBE and optB86b-vdW gave single points on the coarse mesh, with spin only where r²SCAN has moments and with those structures stretched to each one's own lattice, and take r²SCAN's correction for the mesh. Tantalum has 13 valence electrons.", "definitions": "A solution energy is that of putting one guest atom in the crystal, and is positive where that costs energy. The guest comes from body-centred cubic Ta. A removed host atom goes to a reservoir at either of two limits. Each is where the host meets that pure element (hexagonal close-packed Os; face-centred cubic Al) or, if that comes first, where the other element's vacancies cost nothing. Each method has its own limits, which are named as in r²SCAN. These are outer bounds, which ignore antisites, the host's other compounds and any that the guest would form. A relaxation volume is by how much the defect would swell a free crystal, from the cell's pressure. The strain energy is roughly what that swelling would take off the solution energy, and hasn't been taken off. A route's highest saddle includes the making of any vacancy, and so is its activation energy in equilibrium, along its easiest direction. Routes and sites that aren't listed aren't compared, and may be lower.", "known_errors": "These solution energies haven't been checked against measurements. In compounds, activation energies were on average 51% off the measured ones, and 9 of 10 were too high. That misses our mark for the values. In tests, a final mesh 1.6 times as dense moved 9 solution energies by 0.03 eV on average (0.9% of their size, and 0.06 eV at most). Cells of twice the size moved 15 solution energies by 0.05 eV on average (1.4% of their size, and 0.19 eV at most). VASP in our DFT code's place moved 9 solution energies by 0.01 eV on average (0.3% of their size, and 0.03 eV at most).", "doubts": ["Some of these results are doubtful; see the notes after them."], "host": {"name": "OsAl", "structure": "CsCl type", "space_group": "Pm-3m (221)", "r²SCAN lattice constants, Å": [2.998, 2.998, 2.998], "r²SCAN bulk modulus, GPa": 253, "supercell": "108 sites, at least 12.72 Å from their images", "formation energy, eV per atom": {"r²SCAN": -0.44, "PBEsol": -0.35, "RPBE": -0.36, "optB86b-vdW": -0.37}, "r²SCAN mean Bader charges, e": {"Os": -2.29, "Al": 2.29}, "r²SCAN chemical potentials, in eV from the pure elements'": {"Os-rich": {"Os": 0.0, "Al": -0.89}, "Al-rich": {"Os": -0.89, "Al": 0.0}}}, "sites": {"on the Os site": {"solution energy, eV": {"against pure Os": {"r²SCAN": 0.37, "PBEsol": 0.42, "RPBE": 0.36, "optB86b-vdW": 0.41}, "Os-rich": {"r²SCAN": 0.37, "PBEsol": 0.42, "RPBE": 0.36, "optB86b-vdW": 0.41}, "Al-rich": {"r²SCAN": -0.52, "PBEsol": -0.29, "RPBE": -0.37, "optB86b-vdW": -0.33}}, "agreement": "r²SCAN, PBEsol, RPBE and optB86b-vdW put its value against pure Os from 0.36 to 0.42 eV, a spread of 16% of r²SCAN's value.", "in r²SCAN": {"guest's nearest atoms' distances, Å": {"Al": [2.74, 2.74, 2.74, 2.75, 2.75, 2.75, 2.75, 2.75], "Os": [2.87, 2.88, 2.88, 2.9, 2.9, 2.91]}, "guest's Bader charge, e": 0.88, "guest's Bader volume, Å³": 14.5, "guest's moment, μB": 0.0, "relaxation volume, Å³": 6.4, "those distances in the perfect crystal, Å": {"Al": [2.6, 2.6, 2.6, 2.6, 2.6, 2.6, 2.6, 2.6], "Os": [3.0, 3.0, 3.0, 3.0, 3.0, 3.0]}, "guest's distance from the site, Å": 0.01, "largest move of a host atom, Å": 0.16, "strain energy of the fixed cell, eV": 0.02, "atoms around the guest (x y z from it, Å)": "Al -1.59 -1.58 1.58; Al 1.60 -1.58 1.58; Al -1.58 -1.58 -1.59; Al -1.58 1.60 1.58; Al 1.60 -1.57 -1.59; Al 1.59 1.60 1.57; Al -1.58 1.60 -1.59; Al 1.59 1.60 -1.58; Os 0.01 -2.87 -0.01; Os 0.01 0.01 2.88; Os -2.88 0.01 -0.01; Os 0.01 0.01 -2.90; Os 2.90 0.01 -0.01; Os 0.01 2.91 -0.01"}}, "on the Al site": {"solution energy, eV": {"against pure Al": {"r²SCAN": -0.78, "PBEsol": -0.63, "RPBE": -0.67, "optB86b-vdW": -0.63}, "Os-rich": {"r²SCAN": -1.66, "PBEsol": -1.34, "RPBE": -1.39, "optB86b-vdW": -1.37}, "Al-rich": {"r²SCAN": -0.78, "PBEsol": -0.63, "RPBE": -0.67, "optB86b-vdW": -0.63}}, "agreement": "r²SCAN, PBEsol, RPBE and optB86b-vdW put its value against pure Al from -0.78 to -0.63 eV, a spread of 19% of r²SCAN's value.", "in r²SCAN": {"guest's nearest atoms' distances, Å": {"Os": [2.65, 2.65, 2.65, 2.65, 2.65, 2.65, 2.65, 2.65], "Al": [3.0, 3.01, 3.01, 3.01, 3.01, 3.01]}, "guest's Bader charge, e": 1.58, "guest's Bader volume, Å³": 11.2, "guest's moment, μB": 0.0, "relaxation volume, Å³": 5.7, "those distances in the perfect crystal, Å": {"Os": [2.6, 2.6, 2.6, 2.6, 2.6, 2.6, 2.6, 2.6], "Al": [3.0, 3.0, 3.0, 3.0, 3.0, 3.0]}, "guest's distance from the site, Å": 0.0, "largest move of a host atom, Å": 0.05, "strain energy of the fixed cell, eV": 0.02, "atoms around the guest (x y z from it, Å)": "Os 1.53 -1.53 1.53; Os 1.53 1.53 1.53; Os 1.53 1.53 -1.53; Os -1.53 1.53 1.53; Os 1.53 -1.53 -1.53; Os -1.53 -1.53 1.53; Os -1.53 1.53 -1.53; Os -1.53 -1.53 -1.53; Al 0.00 0.00 3.00; Al 3.01 0.00 0.00; Al 0.00 0.00 -3.01; Al 0.00 -3.01 0.00; Al 0.00 3.01 0.00; Al -3.01 0.00 0.00"}}}, "compared": {"Os-rich": {"lowest of these sites": {"r²SCAN": "Al site", "PBEsol": "Al site", "RPBE": "Al site", "optB86b-vdW": "Al site"}, "each route's highest saddle over the guest on its lowest site, eV": {"by Os vacancies": {"r²SCAN": 6.05, "PBEsol": 5.86, "RPBE": 5.47, "optB86b-vdW": 5.7}, "by Al vacancies": {"r²SCAN": 7.44, "PBEsol": 7.26, "RPBE": 6.71, "optB86b-vdW": 6.99}}, "lowest of these routes": {"r²SCAN": "by Os vacancies", "PBEsol": "by Os vacancies", "RPBE": "by Os vacancies", "optB86b-vdW": "by Os vacancies"}}, "Al-rich": {"lowest of these sites": {"r²SCAN": "Al site", "PBEsol": "Al site", "RPBE": "Al site", "optB86b-vdW": "Al site"}, "each route's highest saddle over the guest on its lowest site, or in a pair with a vacancy where that lies lower, eV": {"by Os vacancies": {"PBEsol": 3.75, "RPBE": 3.36, "optB86b-vdW": 3.49}, "by Al vacancies": {"r²SCAN": 8.53, "PBEsol": 7.96, "RPBE": 7.5, "optB86b-vdW": 7.72}}, "such a pair's depth under the lowest site, with its vacancy paid for and with no clusters, eV": {"on Os sites": {"r²SCAN": 0.2, "PBEsol": -0.11, "RPBE": 0.06, "optB86b-vdW": -0.05}}, "lowest of these routes": {"r²SCAN": "by Os vacancies", "PBEsol": "by Os vacancies", "RPBE": "by Os vacancies", "optB86b-vdW": "by Os vacancies"}}}, "notes_on_the_results": {"doubts": ["The route by Os vacancies has doubts, which its own record lists.", "The route by Al vacancies has doubts, which its own record lists."]}, "run_times": ["r²SCAN relaxation of the perfect supercell, in our DFT code (108 atoms): 31 s on 16 vCPUs (AMD EPYC).", "r²SCAN single points at the full cutoff, on the fine mesh with a search for lower electronic states, and on the coarse mesh, in our DFT code, 3 runs (108 atoms): 37 to 91 s each on one H100.", "single points in PBEsol, RPBE, optB86b-vdW, in our DFT code, 3 runs (108 atoms): 10 to 16 s each on one H100.", "relaxations of a reference crystal or molecule in each functional, in our DFT code, 8 runs (1 to 2 atoms): 6 to 24 s each on 8 vCPUs (AMD EPYC).", "a search for single sites' forms with the learned potential PET-MAD-S 1.6, which only proposes structures, 2 runs (108 atoms): 48 to 54 s each on 4 vCPUs (Intel Xeon).", "r²SCAN relaxations of one site, in our DFT code, 2 runs (108 atoms): 138 to 159 s each on 8 vCPUs (Intel Xeon 6975P-C, Intel Xeon Platinum 8488C)."]}